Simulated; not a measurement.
{"formula": "Rh2Ir7Pt", "space_group": "P-1", "property": "plasma frequency and Fermi velocity", "method": {"name": "r²SCAN", "program": "The DFT code and BoltzTraP2 26.3.1", "known_error": "In our tests on 28 metals, its plasma frequencies missed the measured ones by 13% in the median and were mostly too high, most of all in the magnets Fe and FeSn, at 1.7 and 2.6 times the measured."}, "notes": ["The sums over the Fermi surface are at 300 K, without spin–orbit coupling. The plasma frequency is Drude's, unscreened. All electrons are taken to have one mean free path λ, which isn't calculated. Correlations that make electrons heavier are left out."], "caution": "Some of these results are doubtful; see the notes after them.", "values": {"plasma_frequency_eV": 7.49, "rms_fermi_velocity_1e5_m_per_s": 5.48, "resistivity_times_mean_free_path_1e-16_ohm_m2": 5.19, "lowest_plasma_frequency_eV": 7.03, "highest_plasma_frequency_eV": 7.9, "resistivity_times_mean_free_path_along_best_axis_1e-16_ohm_m2": 4.75, "resistivity_times_mean_free_path_along_worst_axis_1e-16_ohm_m2": 5.75}, "structure": {"cell": {"a": 4.706, "b": 4.705, "c": 7.195, "alpha": 102.58, "beta": 109.07, "gamma": 99.58}, "sites": [["Rh", "2i", 0.4024, 0.7022, 0.9034], ["Ir", "1a", 0, 0, 0], ["Ir", "2i", 0.2015, 0.1003, 0.7015], ["Ir", "2i", 0.2021, 0.6012, 0.1985], ["Ir", "2i", 0.3969, 0.1951, 0.3978], ["Pt", "1g", 0, 0.5, 0.5]], "relaxed_in": "r²SCAN", "starting_structure": "a calculated one from the Alexandria database"}, "ground_state": {"method": "r²SCAN", "program": "dft", "energy_above_hull_meV_per_atom": 29, "magnetic_order": "none"}, "notes_on_the_results": {"notes": ["The plasma frequency is 7.90 eV at 22° from [01−1], 7.51 at 9° from [011] and 7.03 at 11° from the normal to the bc plane, with a root mean square of 7.49. On their own k-mesh, these sums have 1.01 states per eV and atom at the Fermi level.", "The resistivity times λ is 4.75 × 10⁻¹⁶ Ω m² at 20° from [01−1], 5.15 at 9° from [011] and 5.75 at 9° from the normal to the bc plane, with a harmonic mean of 5.19.", "These figures aren't quite converged: between the two densest k-meshes that were used, the lowest, the middle and the highest plasma frequency differ by 0.19, 0.21 and 0.33 eV, and their root mean square by 3%.", "A check of the slopes at some points suggests that the interpolation makes the plasma frequency about 6% too low."]}, "run_times": {"this_property": ["r²SCAN single point with band energies, 29 runs (10 atoms, 405 k-points): from 18 s (bands at 304 k-points) to 37 s (bands at 1,038 k-points) on 16 vCPUs (AMD EPYC), summing to 14 min.", "BoltzTraP2, band interpolation and Boltzmann transport, 3 runs (10 atoms, 12 bands): from 5 s (304 irreducible k-points) to 23 s (2,201 irreducible k-points) on 4 vCPUs (AMD EPYC), summing to 38 s.", "BoltzTraP2, band interpolation and Boltzmann transport, 2 runs (10 atoms, 12 bands): 2.2 min (6,338 irreducible k-points) and 10 min (13,501 irreducible k-points) on 32 vCPUs.", "Together these used 10 vCPU-hours."]}}